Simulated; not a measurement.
{"fragment": "Ti(CH3)Br3", "formula": "TiCH3Br3", "face": "γ-TiAl(110)", "about": "Part of a network of reactions for the thermal atomic layer deposition of TiAl on itself. The slab was cut from the crystal at rev-vdW-DF2's lattice (a = 2.808, c = 4.064 Å), and is 8.4 Å thick, with its lowest 57% of atoms held and Al outermost. Its indices are those of the usual four-atom cell, whose a is √2 times that one. In rev-vdW-DF2 it had the lowest surface energy, by only 1 to 3%, of 8 endings of 5 low-index faces that aren't polar, each in its smallest cell, at chemical potentials midway between those of the film's equilibria with its two neighbouring solids. In rev-vdW-DF2's tests of this slab with Cl, CO and an adatom, a finer k-mesh than the energies' moved an energy of adsorption by up to 0.02 eV (1.3%), a wider cell (where the site was the same) by 0.02 eV (1.4%), and more held layers by 0.09 eV (6.0%), where the percentages are of those energies' mean size. The film is taken to be this form of the crystal, though it may grow in another, or be amorphous. The clean slab has no moment in rev-vdW-DF2, but r²SCAN+rVV10 has a magnetic state that is 5 meV an atom lower, which isn't used.", "method": "Plane-wave PAW DFT. rev-vdW-DF2 made the structures and vibrations, from starts that learned potentials proposed, and r²SCAN+rVV10, optB88-vdW and RPBE are single points on those structures. optB88-vdW is close kin to rev-vdW-DF2, so their agreement shows little, and RPBE has no dispersion, so it binds large fragments too weakly. A star marks what is adsorbed. Each fragment is alone in its cell on a clean face, where a film that grows is crowded and rough. Energies are electronic, with no zero-point energy unless they say so. The slab is Al48Ti36, with its lowest 48 atoms held, in a cell of 1.37 nm² by 25 Å, with a dipole correction. Its k-mesh is 2×2 shifted for structures and 3×3 for energies, which are extrapolated from a Gaussian smearing of 0.2 eV. Each energy had a search for lower electronic states. rev-vdW-DF2's also tested for a magnet, and the other methods have spin only where it found one. Free molecules and solids were relaxed in rev-vdW-DF2 too, in cells and meshes of their own, and each method has one cutoff for them and the slab. Atoms count as bonded within 1.22 times the sum of their covalent radii plus 0.1 Å, and hollows of different stacking aren't told apart. Wavenumbers are with the slab held still, so by the reduced mass the stretch of a bond to one of its atoms is too low, by up to about half where that atom is much the lighter.", "search": "The learned potential PET-MAD relaxed 112 starts, which were made by docking it at random sites. It then tried 96 changes to the lowest. Another learned potential relaxed 144 more starts. DFT relaxed 3 of the proposed structures.", "known_errors": ["Against 9 binding energies of H, O and small molecules on Ru, Rh and Ir, derived from measurements, the mean absolute error was 0.33 eV (29% of the mean size) in rev-vdW-DF2, 0.49 (43%) in r²SCAN+rVV10, 0.33 (29%) in optB88-vdW and 0.29 (25%) in RPBE. In rev-vdW-DF2, all of them were too strong. RPBE's error is mostly that of NH₃ and two alkanes, which it binds too weakly or not at all. In rev-vdW-DF2, 7 differences between them of over 0.2 eV (0.61 on average) were 25% off, and 100% had the right sign. So rev-vdW-DF2 missed our pass mark (0.2 eV and 25%, with differences under 50% off and 85% right in sign). Trends between faces are barely tested. No measured case had a halogen, a precursor or a large ligand, or was on Mo or a compound.", "In all 26 whole reactions that were checked against tabulated enthalpies (of metal halides, carbonyls and RuO₄), all four methods put the way from the gaseous precursor to the film too far uphill, by a mean 1.6 to 1.9 eV a molecule (47% to 57% of the mean size). Their spread doesn't show this error, and how it's shared among the steps is unknown.", "A random 75 early fragments were searched again, about three times as hard and from another seed. In rev-vdW-DF2 that found a state over 0.1 eV lower (3% of a mean formation energy) in 6 of them, by at most 0.8 eV. The larger ones among them had had about 50 to 65 starts on PET-MAD, where later ones have 112."], "first_starts_that_became_something_else_on_PET-MAD": {"Ti(CH3)Br2* + Br*": 1, "TiBr3* + CH3*": 1}, "formation_energy_eV": {"reaction": "Ti(solid) + 3 HBr(g) + CH4(g) → Ti(CH3)Br3* + 2 H2(g)", "rev-vdW-DF2": -5.32, "r²SCAN+rVV10": -5.71, "optB88-vdW": -5.58, "RPBE": -3.96, "range": "1.75 eV, 34% of their mean size (0.39 eV without RPBE)", "signs": "agree"}, "in_rev-vdW-DF2": {"bonded": "Ti to 4 Al and 1 Ti; Br to 1 Al (×3); C to 1 Al", "bonds_to_the_slab_Å": {"Ti1–Ti(s)": [2.75], "Ti1–Al(s)": [2.76, 2.92, 2.97, 3.0], "Br2–Al(s)": [2.55], "Br3–Al(s)": [2.51], "Br4–Al(s)": [2.5], "C5–Al(s)": [2.15]}, "own_bonds_Å": {"Ti1–Br2": 2.6, "Ti1–Br3": 2.62, "Ti1–Br4": 2.65, "Ti1–C5": 2.34, "C5–H6": 1.1, "C5–H7": 1.11, "C5–H8": 1.1}, "bader_charge_e": -1.63, "bader_charges_e": {"Ti1": 1.16, "Br2": -0.69, "Br3": -0.7, "Br4": -0.72, "C5": -0.71, "H6": 0.01, "H7": -0.0, "H8": 0.03}, "work_function_eV": {"clean": 4.29, "with_it": 4.52}, "d_band_centre_of_the_bonded_atoms_when_clean_eV": 1.13, "largest_move_of_a_slab_atom_Å": 0.2, "structure_Å": "Ti1 0.00 0.00 1.58; Br2 -1.61 -1.80 2.53; Br3 1.73 1.70 2.57; Br4 -1.79 1.67 2.59; C5 1.63 -1.51 2.32; H6 1.34 -2.56 2.43; H7 1.19 -0.97 3.19; H8 2.72 -1.41 2.49; Ti(s) -0.08 0.06 -1.17; Al(s) -2.19 -1.36 0.09; Al(s) 1.96 -1.36 0.19; Al(s) -2.18 1.45 0.13; Al(s) 2.02 1.48 0.08"}, "run_times": ["a search for a fragment's poses with the learned potential PET-MAD (92 atoms): 612 s on 16 vCPUs (AMD EPYC).", "relaxations with a learned potential, and not DFT (92 atoms): 27 s on one shared H100.", "rev-vdW-DF2 relaxation of a slab, 4 runs (84 to 92 atoms): 24 to 428 s each on 16 vCPUs (AMD EPYC, Intel Xeon).", "rev-vdW-DF2 single point on a slab, with a search for lower electronic states, 3 runs (84 to 92 atoms): 22 to 335 s each on 16 vCPUs (AMD EPYC, Intel Xeon).", "r²SCAN+rVV10 single point on a slab, with a search for lower electronic states, 2 runs (84 to 92 atoms): 85 to 197 s each on 16 vCPUs (AMD EPYC, Intel Xeon).", "optB88-vdW single point on a slab, with a search for lower electronic states, 2 runs (84 to 92 atoms): 35 to 46 s each on 16 vCPUs (AMD EPYC).", "RPBE single point on a slab, with a search for lower electronic states, 2 runs (84 to 92 atoms): 26 to 47 s each on 16 vCPUs (AMD EPYC, Intel Xeon).", "rev-vdW-DF2 force constants of an adsorbate by finite differences in the DFT code, 2 runs (92 atoms): 259 to 895 s each on 16 vCPUs (AMD EPYC, Intel Xeon)."]}